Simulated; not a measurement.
{"formula": "BaTiO3", "space_group": "Pm-3m", "property": "band gap's change with temperature", "method": {"name": "the non-adiabatic theory of Allen, Heine and Cardona, with r²SCAN's electrons and harmonic phonons from displaced atoms in a supercell", "program": "VASP 6.6.1, with our DFT code for the Born charges and the electronic permittivity; phonopy 4.13.0 to test the phonons; and our own scripts for the force constants", "known_error": "In our tests on tetrahedral group IV, III–V and II–VI semiconductors, 12 slopes near 300 K were typically 12% off measurement, mostly too gentle, and 15 zero-point shifts 40% off (most against the values in Miglio et al., arXiv:2011.12765), mostly too large in size, but other crystals may err far more: in LiH the method missed nearly all of the gap's measured fall from 0 to 300 K."}, "notes": ["The remaining notes are on the crystal's structure and ground state.", "A measured crystal that otherwise matches it is reported with a distortion to a lower symmetry, which the calculated one lacks.", "The crystal lies 9 meV per atom above another structure of this formula, a measured one (COD 9016624) in space group R3m.", "A real form can lie above another if it is made at high pressure or temperature. DFT can also misrank two forms, as r²SCAN puts rutile above anatase, and hcp Co above bcc.", "The gap in r²SCAN is typically 20 to 30% too narrow, by our tests."], "structure": {"cell": {"a": 3.994}, "sites": [["Ba", "1a", 0, 0, 0], ["Ti", "1b", 0.5, 0.5, 0.5], ["O", "3c", 0, 0.5, 0.5]], "relaxed_in": "r²SCAN", "starting_structure": "a calculated one from the Materials Project"}, "values": {"slope_at_300_K_meV_per_K": null, "zero_point_shift_meV": null, "shift_at_300_K_meV": null}, "measured": ["The measured band gap is 3.2 eV, at an unstated temperature, on a bulk sample, for the crystal whose published structure has space group P4mm (quoted by Rault et al., arXiv:1302.4603, 2013).", "A measured gap includes the effects of vibrations and of spin–orbit coupling, which usually narrow it, and an optical one is lower again by the exciton's binding. Where the gap is indirect, a value that isn't said to be direct or indirect may be the lowest direct gap."], "ground_state": {"method": "r²SCAN", "program": "our DFT code", "energy_above_hull_meV_per_atom": 9, "band_gap_eV": 2.17, "magnetic_order": "none"}, "notes_on_the_results": {"notes": ["No shift is given. In r²SCAN it has an imaginary phonon, of 19i meV, away from Γ, so there are no harmonic vibrations to average over. Anharmonicity, which is left out, may still hold a warm crystal in this structure."]}, "run_times": {"this_property": ["Our DFT code, r²SCAN single point (5 atoms, 256 k-points): 3 s on 4 vCPUs (Intel Xeon).", "Our DFT code, r²SCAN DFPT permittivity and Born charges with their ground state (5 atoms, 256 k-points, 256-point k-mesh for the field's response in a reduced basis): 1.8 min on 4 vCPUs (Intel Xeon).", "The learned potential PET-OMAD, relaxation, and quasi-harmonic phonons in supercells (5-atom unit cell): 27 s on 4 vCPUs (Intel Xeon).", "The learned potential PET-MAD, relaxation, and quasi-harmonic phonons in supercells (5-atom unit cell): 49 s on 4 vCPUs (Intel Xeon)."]}}